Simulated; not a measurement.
{"formula": "Ni2Zn13", "space_group": "P-1", "property": "electric field gradients and quadrupole couplings", "method": {"name": "r²SCAN", "program": "our DFT code", "known_error": "In our tests on 74 crystals, 83 quadrupole couplings of various elements lay typically 10% from the measured ones, and within 25% four times in five, though small ones can be far off."}, "notes": ["The gradients are for atoms at rest. Vzz is the tensor's principal value of largest size. A coupling is the size of eQVzz/h, for the isotope's tabulated quadrupole moment Q (Stone, IAEA, INDC(NDS)-0833, 2021). A site's number counts its element's sites in the structure's order.", "The gradient at Ni is less sure than the known error says. In our repeats of gradients over 0.3 × 10²¹ V/m² that passed our other checks, our DFT code's and VASP's sizes differed by over a quarter at 17 of 48 sites of Ni and 12 of 44 of Ir, against 4% of all others."], "caution": "Some of these results are doubtful; see the notes after them.", "values": {"sites": {"Ni": {"Vzz_1e21_V_per_m2": -0.86, "asymmetry": 0.78, "isotope": "61Ni", "quadrupole_coupling_size_MHz": 3.38, "highest_NQR_line_MHz": 1.85}, "Zn1": {"Vzz_1e21_V_per_m2": -4.02, "asymmetry": 0.87, "Vzz_axis": "towards a neighbouring Ni", "isotope": "67Zn", "quadrupole_coupling_size_MHz": 11.9, "highest_NQR_line_MHz": 3.21}, "Zn2": {"Vzz_1e21_V_per_m2": 1.84, "asymmetry": 0.08, "Vzz_axis": "at 37° to its shortest bond (to Zn)", "isotope": "67Zn", "quadrupole_coupling_size_MHz": 5.44, "highest_NQR_line_MHz": 1.63}, "Zn3": {"Vzz_1e21_V_per_m2": -5.19, "asymmetry": 0.8, "Vzz_axis": "at 30° to its shortest bond (to Ni)", "isotope": "67Zn", "quadrupole_coupling_size_MHz": 15.3, "highest_NQR_line_MHz": 4.18}, "Zn4": {"Vzz_1e21_V_per_m2": 2.12, "asymmetry": 0.12, "Vzz_axis": "at 65° to its shortest bond (to Zn)", "isotope": "67Zn", "quadrupole_coupling_size_MHz": 6.25, "highest_NQR_line_MHz": 1.87}, "Zn5": {"Vzz_1e21_V_per_m2": -2.69, "asymmetry": 0.66, "Vzz_axis": "towards a neighbouring Ni", "isotope": "67Zn", "quadrupole_coupling_size_MHz": 7.93, "highest_NQR_line_MHz": 2.22}, "Zn6": {"Vzz_1e21_V_per_m2": -3.45, "asymmetry": 0.64, "Vzz_axis": "at 65° to its shortest bond (to Zn)", "isotope": "67Zn", "quadrupole_coupling_size_MHz": 10.2, "highest_NQR_line_MHz": 2.86}, "Zn7": {"Vzz_1e21_V_per_m2": 3.81, "asymmetry": 0.94, "Vzz_axis": "towards a neighbouring Zn", "isotope": "67Zn", "quadrupole_coupling_size_MHz": 11.3, "highest_NQR_line_MHz": 3.0}}}, "structure": {"cell": {"a": 4.578, "b": 6.761, "c": 7.106, "alpha": 105.02, "beta": 103.11, "gamma": 91.66}, "sites": [["Ni", "2i", 0.0817, 0.3639, 0.2527], ["Zn", "1a", 0, 0, 0], ["Zn", "2i", 0.1511, 0.7301, 0.485], ["Zn", "2i", 0.1791, 0.6543, 0.1058], ["Zn", "2i", 0.2529, 0.1152, 0.7489], ["Zn", "2i", 0.2967, 0.0686, 0.3768], ["Zn", "2i", 0.383, 0.4455, 0.6369], ["Zn", "2i", 0.4632, 0.7916, 0.8797]], "relaxed_in": "r²SCAN", "starting_structure": "a calculated one from the Alexandria database"}, "ground_state": {"method": "r²SCAN", "program": "our DFT code", "energy_above_hull_meV_per_atom": 64, "magnetic_order": "none"}, "notes_on_the_results": {"notes": ["At Zn4, a coarser mesh of k-points changes the gradient by 5%.", "At Ni, a coarser mesh of k-points may change the gradient by up to a quarter, or by 0.04 × 10²¹ V/m² where it is small.", "Where the asymmetry is near 1, Vzz's sign and axis say little."]}, "run_times": {"this_property": ["Our DFT code, r²SCAN single point with electric field gradients, 2 runs (15 atoms): 36 s (468 k-points) and 72 s (960 k-points) on 16 vCPUs (AMD EPYC)."]}}